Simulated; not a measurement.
{"formula": "Nd3Ga3Ge2O10S3", "space_group": "P-62c", "property": "relaxed structure and ground state", "method": {"name": "vdW-DF2", "program": "VASP 6.6.1", "in_general": "The crystal is relaxed with density functional theory in VASP, a plane-wave PAW code, using vdW-DF2, a nonlocal van der Waals functional, with spin. DFT starts from a learned potential's guess (PET-MAD or PET-OMat) where that lies near the starting structure, and from the starting structure too where the guess goes far. A few collinear magnetic orders are tried wherever a moment survives, and the relaxation keeps the starting symmetry unless such an order lowers it. All this is at 0 K, for perfectly ordered crystals, without zero-point energy, spin–orbit coupling or a Hubbard U. VASP gives the energies, forces and stresses, and our own optimiser moves the atoms and the cell, with the stress corrected for the finite cutoff.", "caveats": ["Holding 4f in the core can leave false steps in formation energy against La and Lu, which keep it in the valence. We haven't measured them in vdW-DF2. A frozen 4f shell overstates the lanthanides' contraction. In our r²SCAN tests against measured cells, insulators' volumes were typically 2% too large with Pr or Nd and 1 to 2% too small with Dy to Tm, against 0.5% too large with Y, La or Lu.", "The starting structure is from Yan et al., Dalton Transactions, 2025, doi:10.1039/d5dt01100k, with one misprinted coordinate corrected.", "Our PAW files hold the 4f electrons of Nd in the core, as those of a trivalent ion, so its 4f moments and levels are left out unless a method treats that shell by name."]}, "notes": ["Nd is calculated as trivalent, with its 4f electrons held in the core, so their moment and levels are left out.", "Holding 4f in the core can leave false steps in formation energy against La and Lu, which keep it in the valence. We haven't measured them in vdW-DF2. A frozen 4f shell overstates the lanthanides' contraction. In our r²SCAN tests against measured cells, insulators' volumes were typically 2% too large with Pr or Nd and 1 to 2% too small with Dy to Tm, against 0.5% too large with Y, La or Lu."], "values": {"volume_Å3_per_atom": 16.65, "density_g_per_cm3": 4.96, "formation_energy_eV_per_atom": -2.282, "band_gap_eV": 2.63, "magnetic_order_without_4f_moments": "none"}, "structure": {"cell": {"a": 10.352, "c": 7.534}, "sites": [["Nd", "6h", 0.0295, 0.3878, 0.25], ["Ga", "6g", 0.8103, 0, 0], ["Ge", "4f", "1/3", "2/3", 0.0049], ["O", "2c", "1/3", "2/3", 0.25], ["O", "6g", 0.1799, 0, 0], ["O", "12i", 0.1576, 0.5043, 0.5369], ["S", "6h", 0.0234, 0.6942, 0.25]], "relaxed_in": "vdW-DF2", "starting_structure": "a measured one, from a paper's table", "before_relaxation": {"space_group": "P-62c", "cell": {"a": 10.068, "c": 7.38}, "sites": [["Nd", "6h", 0.0252, 0.3821, 0.25], ["Ga", "6g", 0.8088, 0, 0], ["Ge", "4f", "1/3", "2/3", 0.0101], ["O", "2c", "1/3", "2/3", 0.25], ["O", "6g", 0.1778, 0, 0], ["O", "12i", 0.1594, 0.5029, 0.5357], ["S", "6h", 0.0183, 0.6896, 0.25]]}}, "notes_on_the_results": {"notes": ["Relaxed Nd₃Ga₃Ge₂O₁₀S₃: space group P-62c, 42 atoms in the primitive cell, 16.65 Å³ per atom, 4.96 g/cm³", "Neighbours: Nd has 7 O at 2.38 to 3.02 Å and 2 S at 3.20 and 3.21 Å. Ga has 2 O at 1.92 Å (115° apart) and 2 S at 2.31 Å [GaO₂S₂ tetrahedron, angles 103 to 115°]. Ge has 4 O (3 at 1.78 and 1 at 1.85 Å) [GeO₄, with angles of 100 and 117°]. O1 has 2 Ge at 1.85 Å (180° apart) and 3 Nd at 3.02 Å. O2 has 2 Ga at 1.92 Å (125° apart) and 2 Nd at 2.76 Å. O3 has 1 Ge at 1.78 Å and 2 Nd at 2.38 and 2.51 Å. S has 2 Ga at 2.31 Å (109° apart) and 2 Nd at 3.20 and 3.21 Å. The shortest Ga–Ga distance is 3.40 Å, Nd–Ge 3.54 Å, Ge–Ge 3.69 Å, Nd–Ga 3.73 Å and Nd–Nd 3.80 Å.", "Formation energy: −2.282 eV per atom, from double hcp Nd (space group P6_3/mmc), α-Ga (space group Cmce), Ge (space group Fd-3m), O₂ molecules and orthorhombic S₈ (space group Fddd).", "Magnetism: no moments survive from a start with parallel spins. Nd's 4f moment is left out, since its 4f electrons are held in the core.", "Band gap (vdW-DF2): 2.63 eV. Whether it is direct is left open, since the calculated cell is nearly 2 copies of a smaller one, whose bands it folds together."]}, "run_times": {"this_calculation": ["The learned potential PET-OMat, first guess at the structure, which DFT may not use (42 atoms): 10 s on 4 vCPUs (Intel Xeon).", "VASP, vdW-DF2 single point, 2 runs (42 atoms): 5.3 min (12 k-points, spin-polarised, light settings) and 5.8 min (36 k-points) on 32 vCPUs (AMD EPYC).", "The learned potential PET-OMat, finite-difference Hessian to precondition DFT's relaxation (42 atoms): 14 s on 4 vCPUs (AMD EPYC).", "VASP, vdW-DF2 relaxation (42 atoms, 12 k-points, 3 steps): 6.9 min on 32 vCPUs (Intel Xeon).", "VASP, vdW-DF2 single point with band energies (42 atoms, 3×3×3 k-mesh, bands at 37 k-points): 13 min on 32 vCPUs (AMD EPYC).", "Together these used 17 vCPU-hours."]}}